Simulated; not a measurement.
{"formula": "BiMoO4", "space_group": "Cmcm", "property": "magnetic ground state among collinear orders", "method": {"name": "r²SCAN", "program": "dft", "known_error": "On oxides and halides that come out as metals without a U in our tests, it told rightly whether a magnet has a net moment or is an antiferromagnet in 25 of 44, and gave moments to 32 of 38 that have no magnetic order. Its competing phases and elements may have used any of our builds. Put on one zero, their energies agreed within 0.13 meV per atom in nine of ten, but about one magnetic run in fifty ended in another state."}, "notes": ["The values leave out spin–orbit coupling."], "structure": {"cell": {"a": 3.85, "b": 15.092, "c": 5.593}, "sites": [["Bi", "4c", 0, 0.308, 0.25], ["Mo", "4c", 0, 0.0823, 0.25], ["O", "4a", 0, 0, 0], ["O", "4c", 0, 0.5872, 0.25], ["O", "8f", 0, 0.1872, 0.0162]], "relaxed_in": "r²SCAN", "starting_structure": "a calculated one from the Alexandria database"}, "values": {"magnetic_order": "none", "kind_of_order_is_decided_in_this_method": true, "net_moment_μB_per_formula_unit": 0.0}, "ground_state": {"method": "r²SCAN", "program": "dft", "energy_above_hull_meV_per_atom": 8}, "notes_on_the_results": {"notes": ["In r²SCAN+U the crystal comes out ferromagnetic instead.", "No lower state came from starting with parallel or opposed spins. The first, coarse run had moments, which died in the relaxation."]}}